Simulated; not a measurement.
{"formula": "LiBH4", "space_group": "Pnma", "property": "cell", "units": {"volume": "Å³ per atom", "a": "Å", "b": "Å", "c": "Å"}, "notes": ["A calculated cell leaves out zero-point and thermal expansion, unless its method names them.", "The starting structure is a calculated one from the Materials Project, with 24 atoms in the primitive cell.", "A method without structure_from relaxed the crystal itself. Its time sums all of its runs on this crystal, with any search of magnetic orders. A method with structure_from starts from that ground state, whose runs its time leaves out, and so does one with relaxed_again_from, which then relaxes the crystal by its own method. Runs on elements and free atoms, which many crystals share, are mostly left out too. Machines differ, so like runs' times can differ severalfold. K-points are counted before symmetry."], "caution": "Some of these results are doubtful; see the notes after them.", "calculated": {"learned potentials": [{"method": "MACE-MPA-0 (a learned potential that was trained on PBE), at its own relaxed structure and not DFT's", "program": "UPET 0.3.1; MACE 0.3.16; ASE 3.30", "calculation": "a look by learned potentials", "caution": "Some of these results are doubtful; see the notes after them.", "values": {"volume": 9.46}, "vCPU_hours": 0.43, "longest_run": "The learned potentials MACE-MPA-0, PET-MAD, PET-OMat and PET-OMATPES, relaxation in each (12 atoms): 55 s on 4 vCPUs (Intel Xeon)", "time_is_shared_with": ["PET-MAD", "PET-OMATPES", "PET-OMat"]}, {"method": "PET-MAD (a learned potential that was trained on r²SCAN), at its own relaxed structure and not DFT's", "program": "UPET 0.3.1; MACE 0.3.16; ASE 3.30", "calculation": "a look by learned potentials", "caution": "Some of these results are doubtful; see the notes after them.", "values": {"volume": 8.67}, "vCPU_hours": 0.43, "longest_run": "The learned potentials MACE-MPA-0, PET-MAD, PET-OMat and PET-OMATPES, relaxation in each (12 atoms): 55 s on 4 vCPUs (Intel Xeon)", "time_is_shared_with": ["PET-OMATPES", "PET-OMat", "MACE-MPA-0"]}, {"method": "PET-OMat (a learned potential that was trained on PBE), at its own relaxed structure and not DFT's", "program": "UPET 0.3.1; MACE 0.3.16; ASE 3.30", "calculation": "a look by learned potentials", "caution": "Some of these results are doubtful; see the notes after them.", "values": {"volume": 8.81}, "vCPU_hours": 0.43, "longest_run": "The learned potentials MACE-MPA-0, PET-MAD, PET-OMat and PET-OMATPES, relaxation in each (12 atoms): 55 s on 4 vCPUs (Intel Xeon)", "time_is_shared_with": ["PET-MAD", "PET-OMATPES", "MACE-MPA-0"]}, {"method": "PET-OMATPES (a learned potential that was trained on r²SCAN), at its own relaxed structure and not DFT's", "program": "UPET 0.3.1; MACE 0.3.16; ASE 3.30", "calculation": "a look by learned potentials", "caution": "Some of these results are doubtful; see the notes after them.", "values": {"volume": 8.41}, "vCPU_hours": 0.43, "longest_run": "The learned potentials MACE-MPA-0, PET-MAD, PET-OMat and PET-OMATPES, relaxation in each (12 atoms): 55 s on 4 vCPUs (Intel Xeon)", "time_is_shared_with": ["PET-MAD", "PET-OMat", "MACE-MPA-0"]}], "the local density approximation": [{"method": "LDA", "program": "our DFT code", "values": {"volume": 7.68, "a": 6.864, "b": 4.2, "c": 6.39}, "vCPU_hours": 0.038, "longest_run": "Our DFT code, LDA relaxation (24 atoms, 48 k-points, 9 steps): 7 s on 4 vCPUs (AMD EPYC)"}], "GGAs": [{"method": "AM05", "program": "VASP 6.6.1", "values": {"volume": 8.9, "a": 7.573, "b": 4.36, "c": 6.471}}, {"method": "BLYP", "program": "our DFT code", "caution": "Some of these results are doubtful; see the notes after them.", "values": {"volume": 9.48, "a": 8.675, "b": 4.446, "c": 5.896}, "vCPU_hours": 0.076, "longest_run": "Our DFT code, BLYP relaxation (24 atoms, 48 k-points, 15 steps): 13 s on 4 vCPUs (AMD EPYC)", "notes_on_the_results": {"notes": ["Its relaxation moved far from the starting structure, so its bonding may differ from the real crystal's."]}}, {"method": "PBE", "program": "VASP 6.6.1", "values": {"volume": 8.83, "a": 7.289, "b": 4.39, "c": 6.626}}, {"method": "PBE", "program": "our DFT code", "values": {"volume": 8.92, "a": 7.507, "b": 4.391, "c": 6.495}, "vCPU_hours": 0.041, "longest_run": "Our DFT code, PBE relaxation (24 atoms, 48 k-points, 8 steps): 8 s on 4 vCPUs (AMD EPYC)"}, {"method": "PBEsol", "program": "our DFT code", "values": {"volume": 8.4, "a": 7.273, "b": 4.298, "c": 6.45}, "vCPU_hours": 0.043, "longest_run": "Our DFT code, PBEsol relaxation (24 atoms, 48 k-points, 7 steps): 8 s on 4 vCPUs (AMD EPYC)"}, {"method": "PBEsol", "program": "VASP 6.6.1", "values": {"volume": 8.34, "a": 7.13, "b": 4.298, "c": 6.531}}, {"method": "revPBE", "program": "our DFT code", "caution": "Some of these results are doubtful; see the notes after them.", "values": {"volume": 9.76, "a": 8.609, "b": 4.475, "c": 6.081}, "vCPU_hours": 0.07, "longest_run": "Our DFT code, revPBE relaxation (24 atoms, 48 k-points, 16 steps): 14 s on 4 vCPUs (AMD EPYC)", "notes_on_the_results": {"notes": ["Its relaxation moved far from the starting structure, so its bonding may differ from the real crystal's."]}}, {"method": "RPBE", "program": "our DFT code", "caution": "Some of these results are doubtful; see the notes after them.", "values": {"volume": 9.81, "a": 8.662, "b": 4.493, "c": 6.051}, "vCPU_hours": 0.068, "longest_run": "Our DFT code, RPBE relaxation (24 atoms, 48 k-points, 16 steps): 14 s on 4 vCPUs (AMD EPYC)", "notes_on_the_results": {"notes": ["Its relaxation moved far from the starting structure, so its bonding may differ from the real crystal's."]}}], "GGAs with dispersion forces": [{"method": "BEEF-vdW", "program": "VASP 6.6.1", "values": {"volume": 8.89, "a": 7.154, "b": 4.469, "c": 6.673}}, {"method": "optB86b-vdW", "program": "VASP 6.6.1", "values": {"volume": 8.44, "a": 7.066, "b": 4.362, "c": 6.574}}, {"method": "optB88-vdW", "program": "VASP 6.6.1", "values": {"volume": 8.36, "a": 6.924, "b": 4.381, "c": 6.618}}, {"method": "PBE+D3", "program": "our DFT code", "values": {"volume": 7.96, "a": 6.839, "b": 4.274, "c": 6.535}, "vCPU_hours": 0.051, "longest_run": "Our DFT code, PBE+D3 relaxation (24 atoms, 48 k-points, 9 steps): 8 s on 4 vCPUs (AMD EPYC)"}, {"method": "rev-vdW-DF2", "program": "VASP 6.6.1", "values": {"volume": 8.45, "a": 7.068, "b": 4.362, "c": 6.576}}, {"method": "revPBE+D3", "program": "our DFT code", "values": {"volume": 7.72, "a": 6.662, "b": 4.256, "c": 6.533}, "vCPU_hours": 0.05, "longest_run": "Our DFT code, revPBE+D3 relaxation (24 atoms, 48 k-points, 8 steps): 8 s on 4 vCPUs (AMD EPYC)"}, {"method": "rVV10", "program": "VASP 6.6.1", "values": {"volume": 8.28, "a": 6.915, "b": 4.353, "c": 6.606}}, {"method": "vdW-DF-cx", "program": "VASP 6.6.1", "values": {"volume": 8.63, "a": 7.167, "b": 4.375, "c": 6.606}}, {"method": "vdW-DF2", "program": "VASP 6.6.1", "values": {"volume": 8.74, "a": 6.864, "b": 4.505, "c": 6.782}}, {"method": "vdW-DF3-opt2", "program": "VASP 6.6.1", "values": {"volume": 8.25, "a": 6.951, "b": 4.344, "c": 6.557}}], "meta-GGAs": [{"method": "LAK", "program": "VASP 6.6.1", "values": {"volume": 8.6, "a": 7.085, "b": 4.387, "c": 6.642}}, {"method": "MS2", "program": "VASP 6.6.1", "values": {"volume": 8.42, "a": 7.11, "b": 4.364, "c": 6.517}}, {"method": "r²SCAN", "program": "our DFT code", "values": {"volume": 8.57, "a": 7.189, "b": 4.369, "c": 6.548}, "vCPU_hours": 0.067, "longest_run": "Our DFT code, r²SCAN single point with band energies (24 atoms, 48 k-points, bands at 78 k-points): 14 s on 4 vCPUs (Intel Xeon Platinum 8375C)"}, {"method": "r²SCAN", "program": "VASP 6.6.1", "values": {"volume": 8.6, "a": 7.195, "b": 4.366, "c": 6.574}}, {"method": "r²SCAN", "program": "ABINIT 10.8.3", "values": {"volume": 8.58, "a": 7.169, "b": 4.368, "c": 6.576}}, {"method": "r²SCAN+D3", "program": "our DFT code", "values": {"volume": 8.14, "a": 6.915, "b": 4.318, "c": 6.544}, "vCPU_hours": 0.067, "longest_run": "Our DFT code, r²SCAN+D3 single point (24 atoms, 48 k-points, spin-polarised): 8 s on 4 vCPUs (AMD EPYC)"}, {"method": "r²SCAN+D4", "program": "our DFT code", "values": {"volume": 8.36, "a": 7.046, "b": 4.347, "c": 6.555}, "vCPU_hours": 0.13, "longest_run": "Our DFT code, r²SCAN+D4 single point with band energies (24 atoms, 48 k-points, bands at 78 k-points): 18 s on 16 vCPUs (Intel Xeon)"}, {"method": "r²SCAN+rVV10", "program": "our DFT code", "values": {"volume": 8.31, "a": 6.996, "b": 4.343, "c": 6.56}, "vCPU_hours": 0.13, "longest_run": "Our DFT code, r²SCAN+rVV10 single point with band energies (24 atoms, 48 k-points, bands at 78 k-points): 11 s on 16 vCPUs (Intel Xeon)"}, {"method": "SCAN", "program": "VASP 6.6.1", "values": {"volume": 8.47, "a": 7.145, "b": 4.347, "c": 6.542}}], "hybrid functionals": [{"method": "B3LYP", "program": "our DFT code", "values": {"volume": 9.06, "a": 7.484, "b": 4.448, "c": 6.532}, "vCPU_hours": 0.26, "longest_run": "Our DFT code, B3LYP relaxation (24 atoms, 16 k-points, 9 steps): 28 s on 16 vCPUs (AMD EPYC)"}, {"method": "HSE06", "program": "our DFT code", "values": {"volume": 8.74, "a": 7.415, "b": 4.372, "c": 6.469}, "vCPU_hours": 0.24, "longest_run": "Our DFT code, HSE06 relaxation (24 atoms, 16 k-points, 7 steps): 30 s on 16 vCPUs (Intel Xeon Platinum 8488C)"}, {"method": "HSE06", "program": "VASP 6.6.1", "values": {"volume": 8.65, "a": 7.228, "b": 4.375, "c": 6.565}}, {"method": "HSE06+D3", "program": "our DFT code", "values": {"volume": 7.85, "a": 6.794, "b": 4.262, "c": 6.505}, "vCPU_hours": 0.3, "longest_run": "Our DFT code, HSE06+D3 relaxation (24 atoms, 16 k-points, 9 steps): 28 s on 16 vCPUs (Intel Xeon)"}, {"method": "HSEsol", "program": "our DFT code", "values": {"volume": 8.32, "a": 7.15, "b": 4.305, "c": 6.484}, "vCPU_hours": 0.31, "longest_run": "Our DFT code, HSEsol relaxation (24 atoms, 16 k-points, 4 steps): 33 s on 16 vCPUs (Intel Xeon)"}, {"method": "PBE0", "program": "our DFT code", "values": {"volume": 8.73, "a": 7.435, "b": 4.369, "c": 6.451}, "vCPU_hours": 0.27, "longest_run": "Our DFT code, PBE0 relaxation (24 atoms, 16 k-points, 10 steps): 31 s on 16 vCPUs (AMD EPYC)"}, {"method": "r²SCAN0", "program": "our DFT code", "values": {"volume": 8.52, "a": 7.192, "b": 4.365, "c": 6.516}, "vCPU_hours": 0.34, "longest_run": "Our DFT code, r²SCAN0 relaxation (24 atoms, 16 k-points, 5 steps): 51 s on 16 vCPUs (Intel Xeon)"}, {"method": "r²SCANh", "program": "our DFT code", "values": {"volume": 8.56, "a": 7.19, "b": 4.368, "c": 6.538}, "vCPU_hours": 0.25, "longest_run": "Our DFT code, r²SCANh relaxation (24 atoms, 16 k-points, 4 steps): 30 s on 16 vCPUs (Intel Xeon)"}]}, "without_a_value": [{"methods": ["revTPSS in VASP"], "why": "Our set-up doesn't run it."}, {"methods": ["r²SCAN-L in VASP"], "why": "Our set-up doesn't run it."}, {"methods": ["OFR2 in VASP"], "why": "Our set-up doesn't run it."}], "notes_on_the_results": {"notes_on_several_methods": [{"methods": ["MACE-MPA-0 (a learned potential that was trained on PBE), at its own relaxed structure and not DFT's", "PET-MAD (a learned potential that was trained on r²SCAN), at its own relaxed structure and not DFT's", "PET-OMat (a learned potential that was trained on PBE), at its own relaxed structure and not DFT's", "PET-OMATPES (a learned potential that was trained on r²SCAN), at its own relaxed structure and not DFT's"], "note": "The two that learned r²SCAN differ by 3% in volume, so the structure above is doubtful, and the other's may be the nearer to r²SCAN's own."}]}}